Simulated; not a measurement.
{"formula": "Ca2Sb", "space_group": "P4/nmm", "property": "magnetic ground state among collinear orders", "method": {"name": "r²SCAN+rVV10", "program": "dft", "known_error": "On metals with no moment on V to Ni or in an f shell in our tests, it told rightly whether a magnet has a net moment or is an antiferromagnet in 4 of 7, gave moments to 7 of 18 that have no magnetic order, and made weak magnets' moments several times too large. Its competing phases and elements may have used any of our builds. Put on one zero, their energies agreed within 0.13 meV per atom in nine of ten, but about one magnetic run in fifty ended in another state."}, "notes": ["The moments are spins alone, and a site's is that within a sphere whose radius is about 0.4 of its atom's shortest bond.", "A label such as Ca1 counts that element's sites, in the structure's order.", "The values with spin–orbit coupling rest on a further run, with no atom moved and the spins started along c. All the others leave it out.", "The polarisation is averaged over about 0.1 eV."], "caution": "Some of these results are doubtful; see the notes after them.", "values": {"magnetic_order": "ferromagnetic", "kind_of_order_is_decided_in_this_method": false, "net_moment_μB_per_formula_unit": 0.99, "magnetisation_T": 0.12, "site_moments_μB": {"Ca1": 0.24, "Ca2": 0.13}, "spin_polarisation_at_fermi_level_percent": 62, "with_spin_orbit": {"sizes_of_spin_moments_μB": {"Ca": {"from": 0.12, "to": 0.24}}, "net_spin_moment_μB_per_formula_unit": 0.98}, "without_it_on_the_same_k_points": {"sizes_of_spin_moments_μB": {"Ca": {"from": 0.12, "to": 0.24}}, "net_spin_moment_μB_per_formula_unit": 0.98}, "list_of_orders": [{"order": "parallel spins", "energy_meV_per_magnetic_atom": 0}, {"order": "spins opposed in half of the Ca1–Ca1 pairs at 8.45 Å", "energy_meV_per_magnetic_atom": 1.2}, {"order": "spins opposed in all of the Ca1–Ca1 pairs at 8.45 Å", "energy_meV_per_magnetic_atom": 3.0}, {"order": "no moments", "energy_meV_per_magnetic_atom": 93}]}, "structure": {"origin_choice": 2, "cell": {"a": 4.676, "c": 8.452}, "sites": [["Ca", "2a", 0.75, 0.25, 0], ["Ca", "2c", 0.25, 0.25, 0.354], ["Sb", "2c", 0.25, 0.25, 0.7303]], "relaxed_in": "r²SCAN+rVV10", "starting_structure": "a calculated one from the Alexandria database"}, "ground_state": {"method": "r²SCAN+rVV10", "program": "dft", "energy_above_hull_meV_per_atom": 57}, "notes_on_the_results": {"notes": ["By their coarse meshes of k-points, the list's energies can be several meV off.", "The crystal lies 57 meV per atom above another structure of this formula, one from the Materials Project in space group I4/mmm.", "The magnetic order is undecided, since the lowest states are too close to rank with confidence. One of them has opposed spins and no net moment, and the values are for another. DFT often gives a metal weak moments that the real one lacks, so this one's may not be real.", "No state is clearly lower than this one, of those found from ten collinear starts. The list's distances and energies, per Ca, are from rougher runs with fewer k-points, on the structure relaxed from parallel spins. With the two compared states relaxed and with the full k-points, the best other state of short period (spins opposed in all of the pairs at 8.45 Å) lies 2.8 meV per Ca higher. An order that turns over less often, as with two layers up and two down, or unevenly, as with one spin in four, lies closer to parallel spins, at +1.2 meV per Ca with the full k-points, but isn't counted as the best other state. One rougher run, whose opposed spins are slight within the atomic spheres, ended 0.7 meV per Ca below parallel spins, and isn't counted among the other states.", "It isn't a half-metal: the minority spin has a gap of 1.42 eV, but the Fermi level lies 0.11 eV above it."]}}